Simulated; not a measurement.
{"molecule": "AlO(OH)", "what": "The cross section and rate for the ionisation of hydroxooxoaluminium by electrons, with its polarisability, in the gas", "formula": "HAlO2", "ligands": {"OH": "hydroxo"}, "about": "Each species is calculated as one molecule in vacuum, in its lowest form found. Molecules are chosen to fill series, and some have never been made.", "series": ["The ions of MO(OH), in the gas", "The ions of Al(O)X, in the gas"], "method": {"structure": "The lowest form found of the neutral, a singlet, from starts that the learned potential OrbMol-v2 proposed. It was relaxed in ωB97X-D3(BJ), in PySCF.", "cross_section": "The binary-encounter-Bethe (BEB) model of Kim and Rudd (Phys. Rev. A 50, 3954), a formula with no fitted constant, on the binding and kinetic energies of Hartree–Fock orbitals from PySCF 2.15.1. Those are in def2-TZVP. The level with the largest share (99%) of the orbital that ωB97X-D3(BJ)'s ion lacks is moved to ωB97M-V's vertical ionisation energy, as is any that lies above that, and the others keep Hartree–Fock's energies, which are often too deep. The rates depend strongly on those levels, so they're rougher than the peak. It's the total over all the ions that a collision gives, but leaves out excitation followed by autoionisation. Orbitals of like energies are listed together. Atoms beyond Ne have that basis uncontracted, and SBKJC core potentials, after Huo and Kim (Chem. Phys. Lett. 319, 576). Ionisation from those cores is left out.", "on_G₀W₀'s_levels": "The same sum, on ωB97X-D3(BJ)'s orbitals in that basis, with their binding energies from PySCF's G₀W₀ (density-fitted, by analytic continuation), and with no level moved. Each estimates a band of the photoelectron spectrum, without spin–orbit coupling, though beyond about 20 eV a real band often breaks up into satellites. Levels that DFT puts deeper than 40 eV only keep DFT's energies, and are marked so. A level's make-up is Löwdin's, in the free atoms' orbitals.", "dipole_and_polarisability": "ωB97M-V without its VV10 term, in PySCF, with all electrons in x2c-TZVPPall and diffuse functions. The polarisability is the electronic part alone, from the dipole in small static fields."}, "checks_against_measurements": ["On 13 measured peak cross sections of main-group molecules (etchants, CO2 and halides of Si, Ga, Ge and Sn), BEB on Hartree–Fock's levels is off by a mean of 1.54 Å² (20.6%), and it misses the limits that were set beforehand (20% in values, 50% in their differences, and 85% of those with the right sign). Its mean signed error is -9.8%, and its largest is 3.71 Å². Its differences between related molecules are 38% off, and 10 of the 11 that are clearly not zero have the right sign. On those 13, BEB on G₀W₀'s levels is off by 22.7%, and misses the limits too. On 7 more (alcohols, oxides of nitrogen and C2H2), which are too few to judge, the two are off by 12.5% and 20.6%, or 16.1% and 19.5% with a rough value for SiMe4.", "The rates, and the cross sections away from the peak, aren't checked.", "On 240 measured photoelectron bands up to 20 eV, of 50 small closed-shell molecules with no metal (matched in order), G₀W₀ is off by a mean of 0.24 eV (1.6%) and at most 1.0 eV, which passes the limit of 3% that was set beforehand. On 58 measured first bands of closed shells, many with heavy atoms, G₀W₀ is off by a mean of 0.15 eV (1.3%) and at most 0.5 eV, which passes the limit of 3% that was set beforehand. Radicals' aren't checked.", "On 16 measured polarisabilities (of hydrides, halides, three metallocenes and OsO4), ωB97M-V is off by a mean of 0.31 Å³ (3.6%), which passes the limit of 6% that was set beforehand, as do its trends. It had no case like this one, so this counts as unchecked."], "vertical_ionisation_energy_eV": {"ωB97M-V": 9.89, "PBE0-D3(BJ)": 9.84, "r²SCAN-D4": 9.92, "B2GP-PLYP-D3(BJ)": 10.04, "CCSD(T)": 10.06}, "Hartree–Fock_orbitals_[binding_eV,kinetic_eV,electrons]": [[10.9, 50.8, 4, "moved to the ionisation energy"], [12.3, 54.1, 2], [15.3, 56.3, 2], [15.8, 56.2, 2], [20.5, 49.5, 2], [31.5, 74.7, 2], [37.1, 72.4, 2], [558.7, 794.5, 4]], "BEB_cross_section_Å²": {"10 eV": 0.0201, "12 eV": 0.432, "15 eV": 1.18, "20 eV": 2.48, "30 eV": 4.33, "50 eV": 5.94, "70 eV": 6.39, "100 eV": 6.34, "200 eV": 5.21, "500 eV": 3.15, "1000 eV": 1.93}, "its_peak": {"eV": 80, "Å²": 6.43}, "BEB_rate_coefficient_for_Maxwellian_electrons_m³_per_s": {"kT = 2 eV": {"value": 2.1e-16, "with_the_methods'_highest_and_lowest_ionisation_energies": [1.9e-16, 2.1e-16]}, "kT = 3 eV": {"value": 1.6e-15, "with_the_methods'_highest_and_lowest_ionisation_energies": [1.5e-15, 1.6e-15]}, "kT = 5 eV": {"value": 9.3e-15, "with_the_methods'_highest_and_lowest_ionisation_energies": [8.9e-15, 9.5e-15]}, "kT = 10 eV": {"value": 4.5e-14, "with_the_methods'_highest_and_lowest_ionisation_energies": [4.4e-14, 4.6e-14]}}, "on_G₀W₀'s_levels": {"G₀W₀_levels_[binding_eV,kinetic_eV,electrons,make-up]": [[10.1, 52.0, 4, "88% O 2p"], [11.2, 55.5, 2, "85% O 2p"], [13.9, 56.5, 2, "93% O 2p"], [14.4, 56.5, 2, "90% O 2p"], [19.3, 50.5, 2, "75% O 2p"], [26.5, 75.9, 2, "82% O 2s"], [32.3, 73.1, 2, "75% O 2s"], [522.4, 793.9, 4, "100% O 1s", "DFT's"]], "BEB_cross_section_Å²": {"12 eV": 0.422, "15 eV": 1.26, "20 eV": 2.7, "30 eV": 4.68, "50 eV": 6.4, "70 eV": 6.85, "100 eV": 6.78, "200 eV": 5.56, "500 eV": 3.35, "1000 eV": 2.05}, "its_peak": {"eV": 80, "Å²": 6.89}, "BEB_rate_coefficient_for_Maxwellian_electrons_m³_per_s": {"kT = 2 eV": 2.1e-16, "kT = 3 eV": 1.6e-15, "kT = 5 eV": 1e-14, "kT = 10 eV": 4.9e-14}, "agreement": "Its first level, at 10.08 eV, is 2% above ωB97M-V's vertical ionisation energy. Its peak is 7% above that on Hartree–Fock's levels, and its rate at kT = 3 eV is 4% above theirs."}, "in_ωB97M-V": {"dipole_moment_D": 5.47, "mean_polarisability_Å³": 5.16}, "atoms_in_ωB97X-D3(BJ)_Å": "Al 0.000 0.000 0.000; O -0.346 1.039 -1.159; O 0.345 -1.136 1.171; H 0.660 -1.085 2.070", "run_times": ["ωB97X-D3(BJ) relaxations of a neutral species, with its vibrations, and its single points in four functionals and with spin–orbit coupling, and its ions at that structure, its Hartree–Fock orbitals and its dipole in small fields, in PySCF (4 atoms): 121 s on 4 vCPUs (AMD EPYC).", "ωB97X-D3(BJ) single points of a neutral and its cation, with the neutral's Hartree–Fock orbitals and G0W0 levels, in PySCF (4 atoms): 22 s on 4 vCPUs (Intel Xeon)."]}